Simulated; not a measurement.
{"formula": "V3Ga", "space_group": "P4/mmm", "property": "relaxed structure and formation energy", "method": {"name": "r²SCAN", "program": "dft", "known_error": "On magnetic metals in our tests, it missed measured formation enthalpies by 0.08 eV per atom and volumes by 2% on average. Its competing phases and elements may have used any of our builds. Put on one zero, their energies agreed within 0.13 meV per atom in nine of ten, but about one magnetic run in fifty ended in another state."}, "notes": ["A learned potential took the relaxation's first steps, and DFT finished it. No distortion of lower symmetry was looked for, except any that an order of spins or orbitals brings, so the crystal may be unstable against one.", "In our tests the cohesive energies of 22 transition metals missed by 0.4 eV per atom on average, and a compound carries its elements' errors in proportion.", "The states at the Fermi level are averaged over about 0.1 eV.", "A label such as V1 counts that element's sites, in the structure's order.", "The formation energy is relative to bcc V and α-Ga.", "r²SCAN can give a metal moments that are too large, or that the real one lacks, and can choose the wrong order."], "caution": "Some of these results are doubtful; see the notes after them.", "structure": {"cell": {"a": 4.144, "c": 3.218}, "sites": [["V", "1a", 0, 0, 0], ["V", "2e", 0, 0.5, 0.5], ["Ga", "1c", 0.5, 0.5, 0]], "relaxed_in": "r²SCAN", "before_relaxation": {"source": "a calculated one from the Alexandria database", "space_group": "P4/mmm", "cell": {"a": 4.09, "c": 3.257}, "sites": [["V", "1a", 0, 0, 0], ["V", "2e", 0, 0.5, 0.5], ["Ga", "1c", 0.5, 0.5, 0]]}}, "values": {"formation_energy_eV_per_atom": -0.232, "energy_above_hull_meV_per_atom": 45, "cohesive_energy_eV_per_atom": 4.45, "band_gap_eV": 0.0, "states_at_fermi_level_per_eV_per_atom": 0.55, "unenhanced_sommerfeld_coefficient_mJ_per_K2_per_mol_of_atoms": 1.3, "density_g_per_cm3": 6.69, "volume_Å3_per_atom": 13.82, "magnetic_order": "antiferromagnetic", "kind_of_order_is_decided_in_this_method": true, "net_moment_μB_per_formula_unit": 0.0, "dimensions_of_bonding": 3, "is_polar": false, "nearest_neighbours_Å": {"V–Ga": 2.62, "V–V": 2.62}, "neighbours": {"V1": "10 V (8 at 2.62 and 2 at 3.22 Å) and 4 Ga at 2.93 Å", "V2": "10 V (4 at 2.62, 4 at 2.93 and 2 at 3.22 Å) and 4 Ga at 2.62 Å", "Ga": "12 V (8 at 2.62 and 4 at 2.93 Å)"}, "shortest_distances_of_other_pairs_Å": {"Ga–Ga": 3.22}, "lowest_mixture_of_other_formulas": [{"formula": "V7Ga3", "space_group": "C2/m", "share_of_atoms": 0.556, "formation_energy_eV_per_atom": -0.261, "structure_is_from": "Alexandria"}, {"formula": "V13Ga3", "space_group": "Fm-3", "share_of_atoms": 0.444, "formation_energy_eV_per_atom": -0.196, "structure_is_from": "our own calculations"}], "energy_above_that_mixture_meV_per_atom": 0}, "measured": ["Measured on V3Ga (Pm-3n): Sommerfeld coefficient 24.2 mJ/(K²·mol of atoms).", "Measured on V3Ga (phase not stated): band gap 0 eV (a metal, no gap).", "Measured on V3Ga (β, Cr3Si type, Pm-3n): band gap 0 eV (a metal, no gap).", "Measured on V3Ga (Pm-3n): density 6.64 g/cm³ (x-ray lattice parameters).", "Measured on V3Ga (A15 (Cr3Si type), Pm-3n): density 6.6 g/cm³."], "notes_on_the_results": {"notes": ["The hull is built from a list of measured and predicted phases of these elements, in the same method. Most of those were relaxed by a learned potential and then loosely by DFT, which in a few left the potential's cell as it was. Where a further search of such a phase's structure and magnetic order ended lower and lowers the hull, that result counts.", "The crystal lies 45 meV per atom above another structure of this formula, one from our own calculations in space group Fm-3m. That structure has a formation energy of −0.278 eV per atom and 14.0 Å³ per atom, and is listed with 4 atoms in its primitive cell. On its own mesh of k-points, that structure's gap is 0.5 eV in r²SCAN (a full calculation may find another magnetic order, and a gap that differs by about 1 eV).", "Another structure of this formula, one from the Materials Project in space group Pm-3n, lies 16 meV per atom below the crystal."]}, "run_times": {"relaxation_and_ground_state": ["The learned potential PET-OMat, first guess at the structure, which DFT may not use (4 atoms): 15 s on 4 vCPUs (AMD EPYC).", "r²SCAN single point, 19 runs: from 5 s (4 atoms, 588 k-points, spin-polarised, light settings) to 24 s (8 atoms, 288 k-points, spin-polarised, light settings) on 4 vCPUs, summing to 3.5 min.", "r²SCAN single point (8 atoms, 1,960 k-points, spin-polarised): 21 s on 16 vCPUs (Intel Xeon).", "r²SCAN relaxation, 2 runs (4 atoms, 686 k-points): 11 s (6 steps) and 12 s (5 steps) on 4 vCPUs (Intel Xeon).", "r²SCAN relaxation, 2 runs: 12 s (4 atoms, 3,920 k-points, 6 steps) and 30 s (8 atoms, 384 k-points, spin-polarised, 7 steps) on 16 vCPUs (Intel Xeon).", "r²SCAN single point with band energies (8 atoms, 1,960 k-points, bands at 186 k-points, spin-polarised): 13 s on 16 vCPUs (AMD EPYC).", "Together these used 37 vCPU-minutes."]}}